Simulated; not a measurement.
{"formula": "CuCrO2", "space_group": "R-3m", "property": "the electronic and static permittivities, Born charges and optical vibrations at Γ", "method": {"name": "the dielectric response, starting from the crystal as relaxed in RPBE", "program": "our DFT code", "run_in": "RPBE", "as_run": ["Our DFT code calculated the response to a field and the vibrations at Γ by perturbation theory in RPBE, for the relaxed crystal, in its magnetic order and averaged over that order's domains."], "by_quantity": ["birefringence: RPBE, of the electrons alone, at long wavelengths; in size", "refractive index: RPBE, of the electrons alone, at long wavelengths"], "in_general": "Perturbation theory gives the electronic permittivity and, except in most magnets, the Born charges. Where it can't take the ground state's functional, another stands in. Harmonic vibrations give the ions' part. Against measurements, r²SCAN's electronic permittivity was typically 5% off (HSE06's 2%), at worst 31% high or 66% low, and the top frequency 3%. Across 120 crystals, r²SCAN's static permittivity was typically 4% off below 20, and 21% above. Our DFT code gives the electrons' response and force constants. A repeat uses VASP. Our own scripts take slopes where runs give only forces or Berry phases, impose symmetry and sum rules, find the modes, and apply Gonze and Lee's formulas."}, "notes": ["Our DFT code calculated the response to a field and the vibrations at Γ by perturbation theory in RPBE, for the relaxed crystal, in its magnetic order and averaged over that order's domains."], "structure": {"cell": {"a": 3.016, "c": 17.417}, "sites": [["Cu", "3a", 0, 0, 0], ["Cr", "3b", 0, 0, 0.5], ["O", "6c", 0, 0, 0.1078]], "relaxed_in": "RPBE", "starting_structure": "a measured one from the Crystallography Open Database"}, "values": {"electronic_permittivity": 8.35, "static_permittivity": 11.7, "refractive_index": 2.89, "birefringence": 0.243, "lowest_optical_vibration_at_Γ_in_cm⁻¹": 136, "highest_vibration_at_Γ_without_the_longitudinal_shift_in_cm⁻¹": 628, "highest_vibration_at_Γ_with_the_longitudinal_shift_in_cm⁻¹": 672}, "notes_on_the_results": {"notes": ["Electronic permittivity ε∞, with the ions held: 8.81 in the plane of a and b and 7.43 along c, with a mean of 8.35. Well below the gap and above the vibrations, the mean gives a refractive index of 2.890, and the birefringence is 0.243, with the lower index for a field along c.", "Born charges in e, as means over directions: Cu +0.86 (principal values +0.53, +0.53 and +1.52), Cr +3.10 (principal values +1.86, +3.72 and +3.72), O −1.98 (principal values −2.12, −2.12 and −1.69).", "Static permittivity, with the ions free and the cell held: 13.2 in the plane of a and b and 8.72 along c, with a mean of 11.7. Of the 3.36 that the ions add to the mean, 2.92 comes from the vibration at 453 cm⁻¹ (kinetic energy 68% O and 31% Cr) and 0.43 from that at 620 cm⁻¹ (78% O and 13% Cr). The polar vibrations' mean frequency, weighted by what each adds and taken over inverse squares, is 467 cm⁻¹.", "Optical vibrations at Γ, without the longitudinal shift, in cm⁻¹: 136* (×2), 345*, 413 (×2), 453* (×2), 620*, 628. Those marked * are infrared-active. The lowest one's kinetic energy is 56% Cu and 34% Cr, and the highest one's 100% O. With the field that a long polar wave brings, the highest frequency in any direction is 672 cm⁻¹, and that vibration's kinetic energy is 78% O and 13% Cr."]}, "run_times": {"this_calculation": ["Our DFT code, RPBE DFPT Γ-point phonons, permittivity and Born charges with their ground state (16 atoms, 80 k-points, 672-point k-mesh for the field's response in a reduced basis, spin-polarised): 18 min on 32 vCPUs (Intel Xeon)."]}}